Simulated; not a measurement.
{"formula": "CdMoTeO6", "space_group": "P-42_1m", "property": "point defect", "of": {"defect": "In on Cd's site"}, "method": {"name": "HSE06 supercell at one k-point, with the atoms held where r²SCAN+rVV10 left them after a search in PBEsol, and corrected for its size", "program": "VASP 6.6.1, with our DFT code for the band gap and the permittivities, and pydefect 0.10.1 for the correction"}, "notes": ["Charges from +1 to −1 were calculated, in a supercell of 72 atoms whose images lie 10.5 Å apart. There, at one mean-value k-point, away from Γ, VASP relaxed eleven defect structures with PBEsol, and then, with r²SCAN+rVV10, the best at each charge that the defect held. A relaxation stops, often at its first step in the second functional, once it is predicted to gain under 4 meV more in the first or 8 meV in the second, and that gain is counted. One that runs out of steps may have up to 50 meV left. The size correction (after Kumagai and Oba) uses a static permittivity of 8 to 31 by axis.", "Only the nearest neighbours are listed, so longer bonds may be left out.", "In such a compound of Mo, HSE06's gap may be too wide as well as too narrow, and the levels' depths err with it.", "The remaining notes are on the crystal's structure and ground state.", "In a wide-gap oxide of Ti, V, Nb, Ta, Mo or W, the gap in r²SCAN+rVV10 is typically 0 to 15% below the measured edge of absorption, by our tests."], "caution": "Some of these results are doubtful; see the notes after them.", "structure": {"cell": {"a": 5.261, "c": 8.991}, "sites": [["Cd", "2a", 0, 0, 0], ["Mo", "2c", 0, 0.5, 0.3155], ["Te", "2c", 0, 0.5, 0.7383], ["O", "4e", 0.1821, 0.6821, 0.4321], ["O", "4e", 0.2823, 0.7823, 0.7869], ["O", "4e", 0.306, 0.806, 0.1258]], "relaxed_in": "r²SCAN+rVV10", "starting_structure": "a measured one from the Crystallography Open Database"}, "values": {"host_band_gap_eV": 4.32, "stable_charges": null, "transition_levels": [{"charges": "+1/0", "above_valence_band_eV": null, "below_conduction_band_eV": null}]}, "ground_state": {"method": "r²SCAN+rVV10", "program": "our DFT code", "energy_above_hull_meV_per_atom": 9, "magnetic_order": "none"}, "notes_on_the_results": {"notes": ["VASP then ran HSE06 on two of the defect's structures and on the perfect cell, with the atoms held. Those are the states that were stable in r²SCAN or might become so, and the hybrid hasn't tested any other charge. The valence-band top is the perfect cell's highest level, moved by r²SCAN's step from its k-point to the true top, and the gap of 4.3 eV is HSE06's by our DFT code. These values leave out spin–orbit coupling, which narrows the ground state's gap by 0.03 eV.", "The study in r²SCAN has these doubts. An electron traps itself beside it by 0.79 eV, and in the perfect crystal by 0.66 eV, so the defect hardly binds it, and the energy and levels at a charge of 0 aren't counted. The hybrid ran only on its structures, so a level beside a charge of 0 isn't settled here either.", "As the Fermi level rises through the gap, the defect's charge seems to go from +1 to 0. (+1/0) isn't settled: at a charge of 0, the study in r²SCAN, with self-interaction taken out, traps its electron, and the hybrid binds it less than that study does, and by under 0.6 eV if at all, on a structure from that study. It isn't known whether the defect can turn negative.", "Counting from the valence-band top, the study from r²SCAN+rVV10's energies, in the same gap, has (+1/0) at 3.53 eV. That study's energy at a charge of 0 isn't plain r²SCAN's, whose self-interaction tends to spread a carrier. The trapped electron's energy is taken from its orbital, as calculated in the same structure without that carrier. Not all of that study's levels are settled.", "At a charge of +1, it has 8 O at 2.13 to 2.62 Å, where Cd had 8 O at 2.22 to 2.68 Å.", "With self-interaction taken out, the study in r²SCAN traps an electron 0.79 eV from the conduction-band bottom, at a charge of 0. Methods can differ by half an eV or more on such a carrier, even on one structure.", "At a charge of −1 the extra electrons spread widely from each of the search's usual starting structures that settled in PBEsol, whose conduction band lies too low. So four distorted starting structures were relaxed again at a k-point where that band lies 0.27 eV higher. The lowest structure that kept those electrons localised was relaxed in r²SCAN+rVV10 at the usual k-point, and kept them there too.", "These further numbers aren't settled. A state at a charge of 0 isn't counted, since a carrier is bound less than in r²SCAN with its self-interaction taken out. If it is counted, then by HSE06's own states, at +1 and 0, (+1/0) lies 0.40 eV below the conduction-band bottom.", "No starting structure put a second electron into the first one's distortion, so a state with two may lie lower than any here, which would deepen its level or add one."], "on_the_method": {"known_error": "Twenty donors' levels were 0.13 eV from measured ones on average, but the eight deeper than 0.1 eV were 0.3 off and the worst 1.2."}}, "run_times": {"this_property": ["Our DFT code, r²SCAN single point, 2 runs (18 atoms): 18 s (36 k-points) and 24 s (150 k-points) on 4 vCPUs (AMD EPYC).", "Our DFT code, r²SCAN single point with band energies, 3 runs (18 atoms, 36 k-points): from 20 s (bands at 29 k-points) to 32 s (bands at 45 k-points) on 4 vCPUs (AMD EPYC), summing to 72 s.", "Our DFT code, HSE06 single point with band energies (18 atoms, 32 k-points, bands at 3 k-points): 69 s on 16 vCPUs (AMD EPYC).", "Our DFT code, r²SCAN single point with band energies (18 atoms, 72 k-points, bands at 4 k-points): 15 s on 4 vCPUs (AMD EPYC).", "Our DFT code, r²SCAN DFPT Γ-point phonons, permittivity and Born charges with their ground state (18 atoms, 36 k-points, further k-points of its own for the field's response): 37 s on 16 vCPUs (AMD EPYC).", "pydefect, finite-size charge corrections, 17 runs: 2 to 4 s each on 4 vCPUs, summing to 43 s.", "Its runs, timed or not, include those on the perfect crystal, and the semilocal search for the defect's structures."]}}